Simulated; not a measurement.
{"property": "XPS core-level shifts at a defect", "host": "4H-SiC", "formula": "SiC", "space_group": "P6_3mc", "defect": "Ir on a site of Si", "symbol": "Ir_Si(+1)", "charge": 1, "series": ["Core-level shifts of the host's atoms around a guest on a site of Si in 4H-SiC"], "method": "Every value is calculated by DFT, and not measured, in the plane-wave PAW program VASP 6.6.1. The cell has 160 sites, on a lattice from r²SCAN in our DFT code, with one mean-value k-point, a cutoff of 410 eV and the PAW files C, Ir and Si_GW. The start is the lowest state of this charge in an earlier search of many sites, shapes and spins, in r²SCAN and HSE06. Its relaxation is in the meta-GGA r²SCAN, as a closed shell. That state's bonds, charges and core levels are used to choose at most three atoms, within 5.5 Å of the defect. On that structure, r²SCAN, the screened hybrid HSE06 and the GGA PBEsol give each one's binding energy as the difference of two total energies (ΔSCF), without and with a whole core hole. Its electron leaves the cell, the valence electrons relax, and the atoms and the other core electrons are held. The hole has no spin, and there is no spin–orbit coupling. Such an energy holds a constant of the PAW file, so only its shift is given, from a reference in the same supercell. Our own code aligns each cell with the perfect one by its far atoms' core levels, and takes out the potential of a charged defect's images, as Kumagai and Oba's point charges (Phys. Rev. B 89, 195205) in the crystal's calculated static permittivity. Bader charges are from critic2, with the smooth valence density summed in the whole density's basins, so they can differ from all-electron ones. The warm-ups start from neutral atoms' density, which in a charged cell draws a harmless warning from VASP's mixer (BRMIX).", "definitions": "A positive shift is to a higher binding energy. It's that between two peaks of one sample, with one Fermi level, in the limit of few defects. A defect that moves the Fermi level also moves all the peaks together, which isn't counted. A charged defect's own potential is counted, with no screening by free carriers or by a nearby defect of the other sign. The initial-state part is from the Kohn–Sham core level in the ground state, and the screening part is the rest, which is negative where the electrons screen the hole better than at the reference. The final state is the one that an SCF with a closed shell reached, and there are no satellites, widths or intensities. Few atoms lie beside a dilute defect, so a shift doesn't show that its peak could be seen. A small v is a vacancy.", "lab_check": "This method missed its lab check, whose mark was a mean miss of 25%. On 36 shifts of a host's atom with one or two known bonds changed, r²SCAN's mean miss was 0.63 eV, or 56% of the measured shifts' mean size (59% in HSE06 and 52% in PBEsol). Of the 34 that were measured at 0.3 eV or more, it gave 33 the right sign and 1 almost no shift, but it gave the smaller shift of Si–H in silicon the wrong sign. All are lines of O, C, Si, Ge or As, so no metal's line was checked, and none was measured at a lone defect in a bulk crystal. They are of the same bond at a surface, at an interface or in a film, where its strain, screening and charge differ. Our shift was too large in 13 of the 14 where our defect was charged (mostly O–H), and too small in 15 of the 22 where it was neutral. On 6 shifts between two forms of a guest, mostly in heavily doped or implanted samples, r²SCAN's mean miss was 2.55 eV (89%), with every sign right. Most of that miss is from two shifts in SiO₂ between forms of opposite charge, which it made about 2.5 times too large.", "known_error": "In our tests in r²SCAN, a cell about twice as large moved 35 shifts at 16 charged defects by a mean 0.02 eV (1.5% of their mean size) and at most 0.08, and 12 shifts at 6 neutral ones by a mean 0.04 eV (6%) and at most 0.15, at a deep defect in silicon. A cutoff of 600 eV with harder PAW files for the light elements moved 20 shifts by a mean 0.01 eV (0.7%). Like atoms' core levels in the perfect cells differ by up to 0.04 eV, and mostly by under 0.01, so a shift of under 0.1 eV means little. Searching 47 defects again, with three times the random moves, found a state that was over 0.1 eV lower at 5 of their 154 stable charges (3%), all in oxides.", "notes": ["Ir's own line isn't given, as this defect is the reference for Ir's other forms in this crystal.", "In our tests on a few gas molecules, the frozen core of this PAW file for Si made Si 2p shifts about 10% larger than all-electron ΔSCF's in PySCF with bonds to F or Cl, and about 20% with bonds to O."], "lines": [{"line": "C 1s", "atom": "C2", "which": "the C whose bonds the defect changes most, or one of several such, which is on or near a site of its own, 2.0 Å from the nearest part of the defect", "neighbours_in_r²SCAN": "3 Si at 1.90 Å and 1 Ir at 1.98 Å", "Bader_charge_in_r²SCAN_e": -2.06, "against": "the line of C on the same kind of site in the perfect crystal", "shift_eV": {"r²SCAN": 0.96, "HSE06": 1.02, "PBEsol": 0.94}, "shift_from_the_mean_line_of_all_its_sites_eV": {"r²SCAN": 0.94, "HSE06": 0.99, "PBEsol": 0.91}, "agreement_between_methods": "The three methods agree on the sign. They span 0.08 eV, or 8% of their mean size.", "parts_in_r²SCAN_eV": {"initial_state": 1.32, "screening": -0.36}, "alignment_and_images_included_in_r²SCAN_eV": 0.34, "reference_sites_in_r²SCAN": [{"is_this_atom's": true, "share": 0.5, "neighbours": "4 Si at 1.88 to 1.90 Å", "Bader_charge_e": -2.73, "shift_from_the_mean_eV": -0.03}, {"share": 0.5, "neighbours": "4 Si at 1.89 Å", "Bader_charge_e": -2.73, "shift_from_the_mean_eV": 0.03}]}, {"line": "Si 2p", "atom": "Si12", "which": "of the Si at and around the defect, the one with the largest initial-state shift, which is on or near a site of its own, 3.1 Å from the nearest part of the defect", "neighbours_in_r²SCAN": "4 C at 1.87 to 1.90 Å", "Bader_charge_in_r²SCAN_e": 2.73, "against": "the line of Si on the same kind of site in the perfect crystal", "shift_eV": {"r²SCAN": 0.33, "HSE06": 0.35, "PBEsol": 0.32}, "shift_from_the_mean_line_of_all_its_sites_eV": {"r²SCAN": 0.31, "HSE06": 0.33, "PBEsol": 0.29}, "agreement_between_methods": "The three methods agree on the sign. They span 0.03 eV, or 9% of their mean size.", "parts_in_r²SCAN_eV": {"initial_state": 0.39, "screening": -0.06}, "alignment_and_images_included_in_r²SCAN_eV": 0.33, "reference_sites_in_r²SCAN": [{"is_this_atom's": true, "share": 0.5, "neighbours": "4 C at 1.88 to 1.89 Å", "Bader_charge_e": 2.74, "shift_from_the_mean_eV": -0.02}, {"share": 0.5, "neighbours": "4 C at 1.89 to 1.90 Å", "Bader_charge_e": 2.73, "shift_from_the_mean_eV": 0.02}]}], "structure_in_r²SCAN": {"shape": "One Ir lies on a 4-fold site of Si, with 4 C at 1.98 to 1.99 Å. The site of Si that holds Ir is of kind 1 of 2, which has 4 C at 1.88 to 1.89 Å in the perfect crystal.", "largest_force_eV_per_Å": 0.02, "triplet_above_the_closed_shell_at_this_structure_and_k_point_eV": 1.59, "nearest_and_most_shifted_atoms": {"columns": "atom, x, y and z (Å from the defect's middle), Bader charge (e), and initial-state shift (eV; C 1s and Si 2p) from its own site in the perfect crystal, or for one of the defect's own atoms from its reference", "rows": ["Ir1 0.000 0.000 0.000 +0.60 –", "C2 1.624 -0.941 -0.634 -2.06 +1.32", "C3 -0.005 1.880 -0.635 -2.07 +1.30", "C4 -1.630 -0.940 -0.633 -2.07 +1.29", "C5 -0.003 -0.002 1.990 -2.08 +1.28", "Si6 1.556 -0.902 -2.536 +2.72 +0.39", "Si7 -0.006 1.801 -2.536 +2.72 +0.38", "C8 -0.003 -0.001 -3.112 -2.70 +0.61", "Si9 -1.564 -0.901 -2.536 +2.72 +0.38", "Si10 1.540 -2.711 0.038 +2.73 +0.38", "Si11 1.570 2.694 0.036 +2.73 +0.38", "Si12 3.119 0.015 0.037 +2.73 +0.39", "Si13 -1.578 2.692 0.038 +2.73 +0.38", "Si14 -1.551 -2.711 0.037 +2.73 +0.37", "Si15 -3.124 0.014 0.036 +2.73 +0.38", "Si16 1.567 0.904 2.563 +2.72 +0.37", "C17 3.079 1.779 -0.602 -2.73 +0.40", "C18 -0.005 -3.562 -0.603 -2.73 +0.40", "C19 -3.088 1.779 -0.603 -2.73 +0.41"]}, "primitive_cell_Å": ["3.0779 0.0000 0.0000", "-1.5390 2.6655 0.0000", "0.0000 0.0000 10.0772"], "supercell_matrix": [[0, 4, 0], [2, -1, -1], [-5, -2, 0]], "nearest_image_Å": 12.3}, "run_times": ["r²SCAN relaxation in VASP, with core levels and a triplet's single point (160 atoms): 465 s on 16 vCPUs (AMD EPYC).", "r²SCAN relaxation of the perfect cell in VASP, with core levels and Bader charges (160 atoms): 369 s on 16 vCPUs (AMD EPYC).", "r²SCAN single point in VASP, and its Bader charges in critic2, 2 runs (160 atoms): 201 to 228 s each on 16 vCPUs (AMD EPYC).", "r²SCAN single points without a core hole and with each, in VASP, from a semilocal warm-up, 3 runs (160 atoms): 379 to 752 s each on 16 vCPUs (AMD EPYC).", "HSE06 single point without a core hole, in VASP, from a semilocal warm-up, 2 runs (160 atoms): 626 to 651 s each on 16 vCPUs (AMD EPYC).", "HSE06 single point with a core hole, in VASP, from a semilocal warm-up, 6 runs (160 atoms): 397 to 755 s each on 16 vCPUs (AMD EPYC, Intel Xeon).", "PBEsol single points without a core hole and with each, in VASP, from a semilocal warm-up, 3 runs (160 atoms): 185 to 249 s each on 16 vCPUs (AMD EPYC).", "PBEsol single point without a core hole, in VASP, from a semilocal warm-up (160 atoms): 72 s on 16 vCPUs (AMD EPYC)."]}